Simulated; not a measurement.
{"formula": "C9H6IN", "space_group": "P2_1/c", "property": "relaxed structure and formation energy", "method": {"name": "r²SCAN+rVV10", "program": "dft", "known_error": "On molecular and organic crystals with hydrogen in our tests, none with a Hubbard U, it put 14 formation energies 0.1 eV per atom below their measured enthalpies, and made volumes 5% too small, on average. Its competing phases and elements may have used any of our builds. Put on one zero, their energies agreed within 0.13 meV per atom in nine of ten, but about one magnetic run in fifty ended in another state."}, "notes": ["The values with spin–orbit coupling rest on a further run, with no atom moved. All the others leave it out.", "The hull is built from a list of measured and predicted phases of these elements, in the same method. Most of those were relaxed by a learned potential and then loosely by DFT, which in a few left the potential's cell as it was.", "The formation energy leaves out zero-point energy, which matters with so much hydrogen.", "The cohesive energy is relative to free atoms, and not to free molecules.", "An organic compound can lie far above the hull and still keep, since its bonds change only over high barriers.", "The groups are judged by their atoms' distances, and leave out bonds to metals.", "A label such as C1 counts that element's sites, in the structure's order.", "The formation energy is relative to graphite, H₂ molecules, N₂ molecules and solid I₂.", "Our list of phases has no other structure of this formula, so none was compared.", "In a crystal of molecules, the gap in r²SCAN+rVV10 was typically 35 to 45% narrower than by G₀W₀ in our tests."], "values": {"formation_energy_eV_per_atom": 0.063, "energy_above_hull_meV_per_atom": 277, "cohesive_energy_eV_per_atom": 5.21, "band_gap_eV": 2.52, "gap_is_direct": true, "least_direct_gap_eV": 2.52, "density_g_per_cm3": 2.17, "volume_Å3_per_atom": 11.48, "magnetic_order": "none", "formation_energy_with_spin_orbit_eV_per_atom": 0.064, "band_gap_with_spin_orbit_eV": 2.48, "least_direct_gap_with_spin_orbit_eV": 2.48, "covalent_groups_of_non_metals_per_formula_unit": {"C9H6IN": 1}, "dimensions_of_bonding": 0, "is_polar": false, "nearest_neighbours_Å": {"C–H": 1.08, "C–N": 1.31, "C–C": 1.37, "C–I": 2.11}, "neighbours": {"C1, C2, C3, C4 and C8": "1 H at 1.08 Å and 2 C at 1.37 to 1.41 Å (C–C–C 119 to 121°)", "C5": "3 C (1 at 1.41, 1 at 1.42 and 1 at 1.43 Å)", "C6": "1 N at 1.36 Å and 2 C at 1.41 and 1.43 Å", "C7": "2 C at 1.37 and 1.42 Å (120° apart) and 1 I at 2.11 Å", "C9": "1 H at 1.09 Å, 1 N at 1.31 Å and 1 C at 1.41 Å (N–C–C 124°)", "H1, H2, H3, H4, H5 and H6": "1 C at 1.08 to 1.09 Å", "N": "2 C at 1.31 and 1.36 Å (118° apart)", "I": "1 C at 2.11 Å"}, "lowest_mixture_of_other_formulas": [{"formula": "C", "share_of_atoms": 0.5}, {"formula": "NH4I", "space_group": "P4/nmm", "share_of_atoms": 0.353, "formation_energy_eV_per_atom": -0.499, "structure_is_from": "the Materials Project"}, {"formula": "CH4", "space_group": "I-43m", "share_of_atoms": 0.147, "formation_energy_eV_per_atom": -0.258, "structure_is_from": "the Materials Project"}], "energy_above_that_mixture_meV_per_atom": 277}, "structure": {"cell": {"a": 14.077, "b": 4.169, "c": 15.346, "beta": 119.94}, "sites": [["C", "4e", 0.0639, 0.2102, 0.1215], ["C", "4e", 0.0812, 0.1253, 0.2171], ["C", "4e", 0.1401, 0.1101, 0.6122], ["C", "4e", 0.173, 0.2292, 0.3024], ["C", "4e", 0.236, 0.499, 0.1983], ["C", "4e", 0.2517, 0.0792, 0.7956], ["C", "4e", 0.3193, 0.6847, 0.1963], ["C", "4e", 0.4081, 0.7182, 0.7852], ["C", "4e", 0.4141, 0.6954, 0.3765], ["H", "4e", -0.01, 0.1298, 0.0552], ["H", "4e", 0.0214, -0.0225, 0.2229], ["H", "4e", 0.128, 0.0503, 0.5386], ["H", "4e", 0.188, 0.1665, 0.3768], ["H", "4e", 0.4734, 0.5759, 0.787], ["H", "4e", 0.4845, 0.7273, 0.947], ["N", "4e", 0.3398, 0.522, 0.3828], ["I", "4e", 0.3143, 0.6828, 0.5613]], "relaxed_in": "r²SCAN+rVV10", "before_relaxation": {"source": "a measured one from the Crystallography Open Database", "space_group": "P2_1/c", "cell": {"a": 14.197, "b": 4.353, "c": 15.55, "beta": 120.02}, "sites": [["C", "4e", 0.0694, 0.2158, 0.1267], ["C", "4e", 0.088, 0.1364, 0.2214], ["C", "4e", 0.1428, 0.1084, 0.6169], ["C", "4e", 0.1771, 0.2408, 0.3043], ["C", "4e", 0.2377, 0.5031, 0.2017], ["C", "4e", 0.2535, 0.0719, 0.7968], ["C", "4e", 0.3191, 0.6838, 0.1994], ["C", "4e", 0.4055, 0.7174, 0.7858], ["C", "4e", 0.4128, 0.6982, 0.3761], ["H", "4e", 0.0067, 0.1482, 0.0704], ["H", "4e", 0.0387, 0.0105, 0.2274], ["H", "4e", 0.1305, 0.0609, 0.5538], ["H", "4e", 0.1879, 0.1883, 0.3666], ["H", "4e", 0.459, 0.5956, 0.7851], ["H", "4e", 0.4729, 0.7334, 0.9346], ["N", "4e", 0.341, 0.5298, 0.3835], ["I", "4e", 0.3125, 0.6919, 0.5654]]}}, "measured": ["Measured at an unlisted temperature: a = 14.197 Å, b = 4.353 Å, c = 15.550 Å and β = 120.02° (Singh et al., Acta Crystallographica C, 2008; COD 2016642). The relaxed volume is 6.2% smaller. In the measured cell, the relaxed fractional coordinates put every atom but H within 0.10 Å of its measured place, and every H within 0.27 Å. A measured place of H is often rough, above all where it was found with X-rays, which hardly see H and put it too near the atom that it is bonded to."], "notes_on_the_results": {"notes": ["DFT reaches this structure both by itself and after a learned potential has taken the relaxation's first steps. No distortion of lower symmetry was looked for, except any that an order of spins or orbitals brings, so the crystal may be unstable against one.", "Its volume ends 6% smaller than in the measured structure from which it began. The calculation leaves out thermal and zero-point expansion.", "The strongest bonds, judged by their lengths, form separate C₉H₆NI groups, and the shortest contact between those is H–H at 2.14 Å. Between atoms other than H it is N–I at 3.01 Å.", "No moments survive from a start with parallel spins.", "The band gap is direct, at Γ."]}, "run_times": {"relaxation_and_ground_state": ["The learned potential PET-MAD, first guess at the structure, which DFT may not use (68 atoms): 21 s on 4 vCPUs (Intel Xeon).", "r²SCAN+rVV10 single point, 3 runs (68 atoms): from 6 s (15 k-points) to 54 s (15 k-points, spin-polarised) on 16 vCPUs, summing to 1.7 min.", "r²SCAN+rVV10 relaxation, 4 runs (68 atoms): from 9 s (18 k-points, 2 steps) to 36 s (56 k-points, 2 steps) on 16 vCPUs, summing to 82 s.", "r²SCAN+rVV10 single point with band energies, 2 runs (68 atoms, 18 k-points): 11 s (bands at 21 k-points) and 44 s (bands at 63 k-points) on 16 vCPUs.", "r²SCAN+rVV10+SOC single point with band energies (68 atoms, 15 k-points, bands at 10 k-points): 71 s on 16 vCPUs (Intel Xeon).", "Together these used 84 vCPU-minutes."]}}